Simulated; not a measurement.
{"material": "amorphous Al₀.₆Ti₀.₄O₁.₇ on InGaAs₂", "family": "amorphous insulators on silicon, germanium and other cubic channels", "design": {"channel": "InGaAs2", "host": "Al", "guest": "Ti", "share": 0.4, "nitrogen": 0}, "what": "one periodic stack of amorphous Al₀.₆Ti₀.₄O₁.₇ and InGaAs₂(001), with two interfaces", "formula": "Al36Ga24In24Ti24As40O114", "method": "A stack is periodic, with two abrupt interfaces on InGaAs₂(001), and has no native oxide, interlayer, hydrogen or fixed charge. Both of the channel's faces end in Ga and In. The insulator has just enough extra anions to take the electrons of the faces' cut bonds. The channel is an unstrained, ordered cell of eight atoms, and not a random alloy. The insulator was melted and quenched between the faces by the learned potential PET-MAD, with every mass set to 25 u, under restraints that keep the channel whole, its back bonds free of anions, the anions apart and the film unpolarised. Then r²SCAN relaxed it for up to about eight steps at one k-point, with the channel's inner planes held, and lined up the two sides by the potentials at their atoms. The insulator's edges are medians over 6 cells of the glass alone, which PET-MAD quenched and r²SCAN relaxed. They are from PBE0 with 1/ε∞ of exact exchange, in one snapshot of PET-MAD's zero-point and 300 K vibrations. The channel's edges are HSE06's at r²SCAN's lattice, with the valence edge raised as spin–orbit coupling raises r²SCAN's. The code is our DFT code, but for the channel's lattice and spin–orbit shift and the glass's ε∞, which are VASP's.", "check_against_measurements": {"summary": "This method failed its check, against internal photoemission from one group on 12 channels and photoemission from seven groups on silicon. Between channels, a change in the insulator's conduction edge over the channel's valence edge was 0.68 eV off (root mean square), where 0.5 was allowed and predicting no change gives 0.70. A change of insulator was 0.69 eV off for electrons, against 0.64, and 0.87 for holes, against 0.92. Without silica, both were about twice as far off as predicting no change. Against internal photoemission, the conduction edges of insulators other than silica lay 0.5 eV too low on silicon, on average, and 0.5 eV too high on germanium. Barriers for holes were 0.7 eV too high on average, and Al₂O₃'s and HfO₂'s on silicon 0.9 to 2.3 eV too high. Nine of the alloy channels weren't compared, SiGe among them. The channel's gap, which the barrier for electrons subtracts, is unchecked, as are the density, the permittivity and the bonds.", "properties": {}}, "caveats": ["The potential feels no long-range field, and it sets where the ions near the interface end up, and so the interface's dipole. Melting eight pairs again in r²SCAN moved their mean barriers by up to 0.7 eV, and the standard errors leave that out.", "A stack has a gap if r²SCAN gives it over 0.3 eV at its one k-point. The others are averaged in, and the mean is unsound if they are the majority.", "By our own rule, a cell is partly crystallised if its cations' strongest Bragg peak is over half a perfect crystal's. Glassy ones have 0.15 to 0.4 of it, and some lie between.", "The hybrid's gaps of these glasses can miss those of real films by about 2 eV either way. Silica's is 9.9 eV against a measured 8.9 (Afanas'ev and Stesmans, 2000)."], "against_photoemission": "This very pair wasn't compared. In the check's Al₂O₃ on InGaAs₂, the insulator's conduction edge over the channel's valence edge is 0.27 eV below one group's measured value, and the barrier for holes is 1.33 eV above what follows from that group's gap of the insulator. This design may miss by another amount.", "this_stack": {"electron_barrier_ev": 1.755, "hole_barrier_ev": 3.578, "r2scan_gap_at_one_k_point_ev": 1.037}, "mean_of_all_stacks": {"electron_barrier_ev": 2.024, "hole_barrier_ev": 3.308, "percent_with_a_gap": 100.0}, "partly_crystallised": false, "strongest_bragg_peak_of_the_cations": 0.244, "mean_atom_of_the_channel_faces": {"bonds_to_insulator_anions": 2.25, "bonds_to_insulator_cations": 0.688, "bonds_along_the_face": 0.0, "share_with_under_four_bonds": 0.062}, "largest_force_left_ev_angstrom": 0.136, "quench_ps": 13.8, "structure_from_learned_potential": {"lattice_angstrom": [[11.782, 0.0, 0.0], [0.0, 11.782, 0.0], [0.0, 0.0, 32.318]], "sites_fractional": [["Ga", 0.9634, 0.9989, 0.4556], ["In", 0.2828, 0.2709, 0.4624], ["Ga", 0.0254, 0.496, 0.4464], ["In", 0.2218, 0.7605, 0.4687], ["Ga", 0.5108, 0.0044, 0.4525], ["In", 0.7179, 0.2415, 0.4664], ["Ga", 0.4779, 0.5063, 0.4517], ["In", 0.7635, 0.7546, 0.4497], ["As", 0.1336, 0.3576, 0.4089], ["As", 0.3874, 0.1287, 0.4118], ["As", 0.1104, 0.889, 0.4157], ["As", 0.3663, 0.643, 0.412], ["As", 0.6136, 0.3807, 0.413], ["As", 0.8654, 0.1371, 0.4124], ["As", 0.6098, 0.8663, 0.409], ["As", 0.8959, 0.6259, 0.4074], ["Ga", 0.9976, 0.2444, 0.3662], ["In", 0.2504, 0.0029, 0.3663], ["Ga", 0.0044, 0.7567, 0.3651], ["In", 0.2518, 0.5026, 0.3652], ["Ga", 0.503, 0.2549, 0.3655], ["In", 0.7485, 0.0006, 0.3653], ["Ga", 0.4941, 0.7431, 0.3642], ["In", 0.7521, 0.4991, 0.3662], ["As", 0.1151, 0.125, 0.319], ["As", 0.385, 0.375, 0.319], ["As", 0.1151, 0.625, 0.319], ["As", 0.385, 0.875, 0.319], ["As", 0.6151, 0.125, 0.319], ["As", 0.885, 0.375, 0.319], ["As", 0.6151, 0.625, 0.319], ["As", 0.885, 0.875, 0.319], ["Ga", 0.0, 0.0, 0.2734], ["In", 0.25, 0.25, 0.2734], ["Ga", 0.0, 0.5, 0.2734], ["In", 0.25, 0.75, 0.2734], ["Ga", 0.5, 0.0, 0.2734], ["In", 0.75, 0.25, 0.2734], ["Ga", 0.5, 0.5, 0.2734], ["In", 0.75, 0.75, 0.2734], ["As", 0.1151, 0.375, 0.2278], ["As", 0.385, 0.125, 0.2278], ["As", 0.1151, 0.875, 0.2278], ["As", 0.385, 0.625, 0.2278], ["As", 0.6151, 0.375, 0.2278], ["As", 0.885, 0.125, 0.2278], ["As", 0.6151, 0.875, 0.2278], ["As", 0.885, 0.625, 0.2278], ["Ga", 0.0, 0.25, 0.1823], ["In", 0.25, 0.0, 0.1823], ["Ga", 0.0, 0.75, 0.1823], ["In", 0.25, 0.5, 0.1823], ["Ga", 0.5, 0.25, 0.1823], ["In", 0.75, 0.0, 0.1823], ["Ga", 0.5, 0.75, 0.1823], ["In", 0.75, 0.5, 0.1823], ["As", 0.1151, 0.125, 0.1367], ["As", 0.385, 0.375, 0.1367], ["As", 0.1151, 0.625, 0.1367], ["As", 0.385, 0.875, 0.1367], ["As", 0.6151, 0.125, 0.1367], ["As", 0.885, 0.375, 0.1367], ["As", 0.6151, 0.625, 0.1367], ["As", 0.885, 0.875, 0.1367], ["Ga", 0.0026, 0.0019, 0.0913], ["In", 0.2493, 0.2492, 0.0893], ["Ga", 0.9983, 0.5034, 0.0896], ["In", 0.249, 0.7547, 0.0909], ["Ga", 0.4939, 0.0048, 0.0919], ["In", 0.7448, 0.2568, 0.0912], ["Ga", 0.5012, 0.501, 0.0922], ["In", 0.7518, 0.7497, 0.0888], ["As", 0.1126, 0.3778, 0.0437], ["As", 0.4015, 0.1422, 0.0447], ["As", 0.1356, 0.8985, 0.0433], ["As", 0.3824, 0.6211, 0.0491], ["As", 0.6203, 0.3911, 0.0443], ["As", 0.8867, 0.1306, 0.0486], ["As", 0.6049, 0.8768, 0.0469], ["As", 0.8979, 0.6369, 0.0403], ["Ga", 0.9823, 0.2656, 0.0008], ["In", 0.283, 0.0202, 0.9946], ["Ga", 0.045, 0.7547, 0.0007], ["In", 0.2599, 0.4931, 0.0005], ["Ga", 0.5072, 0.2866, 0.9922], ["In", 0.7254, 0.0293, 0.0105], ["Ga", 0.4929, 0.7432, 0.0037], ["In", 0.7667, 0.4996, 0.9972], ["Al", 0.1569, 0.541, 0.8238], ["Ti", 0.8003, 0.9816, 0.8351], ["O", 0.2871, 0.3709, 0.5753], ["O", 0.6003, 0.0348, 0.7308], ["Ti", 0.3489, 0.2261, 0.6935], ["O", 0.9022, 0.0067, 0.8812], ["Al", 0.6227, 0.144, 0.7677], ["O", 0.519, 0.9159, 0.6731], ["O", 0.8107, 0.1449, 0.5916], ["O", 0.9913, 0.8001, 0.693], ["O", 0.3063, 0.2922, 0.8029], ["Al", 0.7996, 0.4235, 0.6869], ["Al", 0.1366, 0.5754, 0.5181], ["Ti", 0.6049, 0.6384, 0.6959], ["O", 0.9433, 0.6734, 0.6035], ["O", 0.9732, 0.8521, 0.963], ["O", 0.2204, 0.1933, 0.5176], ["O", 0.7373, 0.8698, 0.5913], ["Ti", 0.4176, 0.6469, 0.5364], ["O", 0.3198, 0.5504, 0.9409], ["O", 0.904, 0.3747, 0.8855], ["O", 0.7696, 0.9944, 0.9481], ["O", 0.0556, 0.5449, 0.7815], ["O", 0.0348, 0.4681, 0.5066], ["Al", 0.1671, 0.569, 0.7452], ["O", 0.3669, 0.9196, 0.6052], ["O", 0.1602, 0.7174, 0.7325], ["O", 0.709, 0.6204, 0.5843], ["Al", 0.1205, 0.7917, 0.8738], ["O", 0.7409, 0.4861, 0.7885], ["O", 0.7731, 0.826, 0.832], ["Al", 0.0076, 0.3339, 0.8489], ["O", 0.8732, 0.1067, 0.7286], ["Ti", 0.5568, 0.5195, 0.8389], ["O", 0.2909, 0.562, 0.5265], ["O", 0.8706, 0.883, 0.4763], ["Ti", 0.9045, 0.506, 0.7705], ["O", 0.3086, 0.1286, 0.7361], ["Ti", 0.4543, 0.8978, 0.5539], ["O", 0.0769, 0.6227, 0.6599], ["Ti", 0.8857, 0.4046, 0.5102], ["O", 0.2227, 0.1421, 0.6023], ["O", 0.2844, 0.5028, 0.6424], ["Al", 0.4971, 0.3543, 0.5306], ["Ti", 0.9434, 0.2353, 0.7129], ["O", 0.6699, 0.629, 0.8632], ["Al", 0.3949, 0.4189, 0.9249], ["O", 0.7871, 0.0178, 0.5367], ["O", 0.5183, 0.137, 0.8873], ["Ti", 0.9833, 0.5078, 0.6064], ["O", 0.7909, 0.2839, 0.6723], ["Al", 0.2687, 0.5123, 0.5848], ["O", 0.7004, 0.0776, 0.808], ["O", 0.4355, 0.2178, 0.5483], ["O", 0.9774, 0.1767, 0.6572], ["O", 0.115, 0.727, 0.5252], ["O", 0.4694, 0.1576, 0.6695], ["Ti", 0.8983, 0.6657, 0.6746], ["O", 0.5317, 0.491, 0.5506], ["O", 0.7782, 0.7575, 0.9281], ["Al", 0.3723, 0.1607, 0.9017], ["Al", 0.2735, 0.6956, 0.9444], ["O", 0.8832, 0.5856, 0.8316], ["O", 0.1473, 0.6698, 0.8463], ["O", 0.1244, 0.5638, 0.5769], ["O", 0.5293, 0.6204, 0.4913], ["O", 0.1631, 0.6687, 0.9807], ["O", 0.4603, 0.489, 0.8777], ["O", 0.5375, 0.9678, 0.942], ["O", 0.4118, 0.9394, 0.8669], ["Al", 0.2776, 0.9825, 0.8462], ["O", 0.9446, 0.0394, 0.808], ["O", 0.9988, 0.0702, 0.5054], ["O", 0.5977, 0.7553, 0.733], ["O", 0.5529, 0.8959, 0.8024], ["O", 0.8864, 0.6173, 0.7267], ["O", 0.7381, 0.2422, 0.9194], ["O", 0.6742, 0.4908, 0.7083], ["Al", 0.5761, 0.0545, 0.6755], ["Ti", 0.6562, 0.5859, 0.5308], ["Ti", 0.2228, 0.9759, 0.6079], ["O", 0.7481, 0.4893, 0.5094], ["O", 0.3768, 0.8895, 0.7307], ["O", 0.3888, 0.7931, 0.9624], ["O", 0.9701, 0.7895, 0.7905], ["O", 0.6705, 0.9864, 0.8738], ["Al", 0.996, 0.0626, 0.7575], ["Al", 0.3641, 0.4092, 0.773], ["O", 0.5422, 0.6834, 0.6441], ["O", 0.2159, 0.2643, 0.6652], ["Al", 0.712, 0.0231, 0.5901], ["O", 0.7357, 0.7354, 0.5139], ["O", 0.2361, 0.7949, 0.9076], ["Ti", 0.8762, 0.878, 0.9237], ["O", 0.2813, 0.0033, 0.7927], ["O", 0.7028, 0.0627, 0.647], ["O", 0.1792, 0.9722, 0.5555], ["O", 0.6733, 0.4088, 0.8594], ["Al", 0.3423, 0.1466, 0.7909], ["O", 0.1469, 0.5978, 0.4625], ["O", 0.8979, 0.3919, 0.7282], ["O", 0.5968, 0.6647, 0.9735], ["O", 0.9032, 0.4397, 0.5707], ["Ti", 0.5294, 0.8901, 0.7432], ["O", 0.448, 0.9942, 0.5075], ["Al", 0.6375, 0.4167, 0.7575], ["Al", 0.2301, 0.2791, 0.852], ["Al", 0.547, 0.1259, 0.527], ["O", 0.3586, 0.7875, 0.5212], ["O", 0.9171, 0.3752, 0.8092], ["Al", 0.6612, 0.37, 0.912], ["O", 0.746, 0.7082, 0.664], ["O", 0.6167, 0.2677, 0.521], ["O", 0.3648, 0.3573, 0.9792], ["O", 0.2465, 0.9673, 0.675], ["O", 0.3771, 0.6236, 0.5925], ["O", 0.3192, 0.3037, 0.8973], ["Al", 0.2514, 0.9846, 0.7355], ["Ti", 0.5997, 0.7631, 0.841], ["O", 0.5119, 0.6668, 0.8164], ["O", 0.5316, 0.3495, 0.9367], ["O", 0.5713, 0.026, 0.5692], ["O", 0.0807, 0.1998, 0.8538], ["Al", 0.8934, 0.1363, 0.5449], ["O", 0.2986, 0.1322, 0.8533], ["O", 0.3843, 0.3463, 0.724], ["Ti", 0.6663, 0.7403, 0.6107], ["O", 0.1333, 0.8336, 0.6187], ["O", 0.4135, 0.3854, 0.4844], ["Al", 0.0433, 0.8094, 0.7466], ["O", 0.2693, 0.5242, 0.7845], ["O", 0.607, 0.1529, 0.9805], ["O", 0.1362, 0.9468, 0.8587], ["Ti", 0.6358, 0.0778, 0.93], ["Al", 0.9032, 0.7329, 0.8332], ["O", 0.098, 0.954, 0.7447], ["Al", 0.1165, 0.0989, 0.5364], ["Al", 0.3743, 0.8863, 0.6698], ["Al", 0.0901, 0.2255, 0.6224], ["O", 0.0588, 0.1957, 0.7459], ["O", 0.0719, 0.3804, 0.628], ["O", 0.8875, 0.4053, 0.4546], ["O", 0.4615, 0.5796, 0.7013], ["O", 0.8755, 0.5138, 0.6536], ["O", 0.1565, 0.4597, 0.7125], ["O", 0.1411, 0.4071, 0.8492], ["O", 0.7125, 0.5051, 0.9343], ["O", 0.4923, 0.1296, 0.7987], ["Ti", 0.8215, 0.8678, 0.5322], ["O", 0.3103, 0.7461, 0.6658], ["O", 0.9923, 0.2082, 0.9485], ["Al", 0.8211, 0.1649, 0.6442], ["O", 0.5448, 0.7713, 0.8958], ["O", 0.9682, 0.7904, 0.8801], ["O", 0.8517, 0.2524, 0.514], ["Al", 0.2956, 0.2314, 0.5641], ["O", 0.5088, 0.4449, 0.7874], ["Al", 0.8779, 0.2893, 0.9301], ["Al", 0.4433, 0.8731, 0.9172], ["Al", 0.1821, 0.4117, 0.6647], ["Ti", 0.1366, 0.7504, 0.6715], ["Ti", 0.6628, 0.6611, 0.923], ["Ti", 0.5479, 0.0326, 0.8425], ["Ti", 0.3911, 0.619, 0.652], ["Al", 0.0279, 0.0547, 0.8541], ["O", 0.8712, 0.3663, 0.9789], ["O", 0.6502, 0.2748, 0.7505], ["O", 0.3167, 0.0608, 0.9357], ["O", 0.6178, 0.0931, 0.4778], ["O", 0.9545, 0.8646, 0.5585], ["O", 0.0277, 0.1723, 0.573], ["Al", 0.8114, 0.4521, 0.8413], ["O", 0.538, 0.7729, 0.5654], ["Ti", 0.0504, 0.7569, 0.5761]]}, "structure_after_r2scan": {"lattice_angstrom": [[11.782, 0.0, 0.0], [0.0, 11.782, 0.0], [0.0, 0.0, 32.318]], "sites_fractional": [["Ga", 0.9527, 0.9933, 0.4521], ["In", 0.2767, 0.2621, 0.4619], ["Ga", 0.0225, 0.4894, 0.4452], ["In", 0.2218, 0.748, 0.4661], ["Ga", 0.5119, 0.9976, 0.4488], ["In", 0.7004, 0.246, 0.4677], ["Ga", 0.4711, 0.4965, 0.4521], ["In", 0.7567, 0.743, 0.4469], ["As", 0.131, 0.3508, 0.4079], ["As", 0.3848, 0.1244, 0.4109], ["As", 0.1075, 0.884, 0.4157], ["As", 0.3664, 0.6378, 0.4114], ["As", 0.6076, 0.3791, 0.412], ["As", 0.8584, 0.14, 0.4122], ["As", 0.6101, 0.8609, 0.4063], ["As", 0.8968, 0.6222, 0.4062], ["Ga", 0.9932, 0.2405, 0.3659], ["In", 0.2466, 0.9993, 0.3663], ["Ga", 0.004, 0.756, 0.3646], ["In", 0.2488, 0.4988, 0.3653], ["Ga", 0.4998, 0.2516, 0.365], ["In", 0.7486, 0.0001, 0.365], ["Ga", 0.491, 0.74, 0.3633], ["In", 0.75, 0.4965, 0.3661], ["As", 0.1151, 0.125, 0.319], ["As", 0.385, 0.375, 0.319], ["As", 0.1151, 0.625, 0.319], ["As", 0.385, 0.875, 0.319], ["As", 0.6151, 0.125, 0.319], ["As", 0.885, 0.375, 0.319], ["As", 0.6151, 0.625, 0.319], ["As", 0.885, 0.875, 0.319], ["Ga", 0.0, 0.0, 0.2734], ["In", 0.25, 0.25, 0.2734], ["Ga", 0.0, 0.5, 0.2734], ["In", 0.25, 0.75, 0.2734], ["Ga", 0.5, 0.0, 0.2734], ["In", 0.75, 0.25, 0.2734], ["Ga", 0.5, 0.5, 0.2734], ["In", 0.75, 0.75, 0.2734], ["As", 0.1151, 0.375, 0.2278], ["As", 0.385, 0.125, 0.2278], ["As", 0.1151, 0.875, 0.2278], ["As", 0.385, 0.625, 0.2278], ["As", 0.6151, 0.375, 0.2278], ["As", 0.885, 0.125, 0.2278], ["As", 0.6151, 0.875, 0.2278], ["As", 0.885, 0.625, 0.2278], ["Ga", 0.0, 0.25, 0.1823], ["In", 0.25, 0.0, 0.1823], ["Ga", 0.0, 0.75, 0.1823], ["In", 0.25, 0.5, 0.1823], ["Ga", 0.5, 0.25, 0.1823], ["In", 0.75, 0.0, 0.1823], ["Ga", 0.5, 0.75, 0.1823], ["In", 0.75, 0.5, 0.1823], ["As", 0.1151, 0.125, 0.1367], ["As", 0.385, 0.375, 0.1367], ["As", 0.1151, 0.625, 0.1367], ["As", 0.385, 0.875, 0.1367], ["As", 0.6151, 0.125, 0.1367], ["As", 0.885, 0.375, 0.1367], ["As", 0.6151, 0.625, 0.1367], ["As", 0.885, 0.875, 0.1367], ["Ga", 0.0035, 0.9996, 0.0917], ["In", 0.2502, 0.248, 0.0894], ["Ga", 0.9981, 0.5014, 0.0897], ["In", 0.2494, 0.7533, 0.0914], ["Ga", 0.4963, 0.0022, 0.0919], ["In", 0.7468, 0.2538, 0.0912], ["Ga", 0.5023, 0.4992, 0.0923], ["In", 0.7526, 0.7474, 0.0892], ["As", 0.1096, 0.3725, 0.0436], ["As", 0.3995, 0.1362, 0.0441], ["As", 0.1326, 0.8922, 0.043], ["As", 0.3793, 0.6159, 0.0494], ["As", 0.6164, 0.3834, 0.0442], ["As", 0.8874, 0.1255, 0.0482], ["As", 0.6029, 0.8702, 0.0468], ["As", 0.8952, 0.6308, 0.04], ["Ga", 0.9818, 0.2585, 0.0], ["In", 0.2791, 0.0111, 0.995], ["Ga", 0.0434, 0.7446, 0.0012], ["In", 0.2561, 0.4876, 0.0009], ["Ga", 0.5009, 0.2756, 0.9933], ["In", 0.7287, 0.0185, 0.011], ["Ga", 0.4894, 0.7365, 0.0041], ["In", 0.7645, 0.4893, 0.998], ["Al", 0.1549, 0.5256, 0.8231], ["Ti", 0.7991, 0.9648, 0.8348], ["O", 0.3359, 0.357, 0.5679], ["O", 0.599, 0.0101, 0.7307], ["Ti", 0.3656, 0.2128, 0.6969], ["O", 0.9006, 0.992, 0.8804], ["Al", 0.6212, 0.1235, 0.767], ["O", 0.5121, 0.8947, 0.6692], ["O", 0.7971, 0.1332, 0.5889], ["O", 0.988, 0.7861, 0.6936], ["O", 0.3069, 0.2777, 0.8039], ["Al", 0.7991, 0.4115, 0.6849], ["Al", 0.1401, 0.5593, 0.5176], ["Ti", 0.6002, 0.62, 0.6952], ["O", 0.9574, 0.6528, 0.5901], ["O", 0.9736, 0.8394, 0.9616], ["O", 0.2018, 0.1929, 0.5177], ["O", 0.7328, 0.8565, 0.5895], ["Ti", 0.4189, 0.6423, 0.5348], ["O", 0.3172, 0.5402, 0.9401], ["O", 0.9018, 0.3622, 0.8847], ["O", 0.7705, 0.9818, 0.9482], ["O", 0.0568, 0.5255, 0.7795], ["O", 0.0307, 0.4606, 0.5044], ["Al", 0.1705, 0.556, 0.7444], ["O", 0.3556, 0.9175, 0.5975], ["O", 0.158, 0.7037, 0.7313], ["O", 0.7133, 0.6127, 0.5826], ["Al", 0.1159, 0.7763, 0.8729], ["O", 0.7419, 0.4645, 0.7878], ["O", 0.7711, 0.8092, 0.8313], ["Al", 0.0069, 0.3185, 0.8492], ["O", 0.8693, 0.0916, 0.7279], ["Ti", 0.5568, 0.5051, 0.8401], ["O", 0.2961, 0.55, 0.5242], ["O", 0.8608, 0.8756, 0.4726], ["Ti", 0.904, 0.4853, 0.7706], ["O", 0.3123, 0.1137, 0.7378], ["Ti", 0.4525, 0.8883, 0.5505], ["O", 0.0692, 0.6161, 0.6557], ["Ti", 0.8832, 0.3949, 0.5082], ["O", 0.2049, 0.1394, 0.6013], ["O", 0.2931, 0.4782, 0.6379], ["Al", 0.4718, 0.3412, 0.5342], ["Ti", 0.9373, 0.2188, 0.7104], ["O", 0.671, 0.6142, 0.8637], ["Al", 0.3908, 0.4067, 0.9259], ["O", 0.7738, 0.0064, 0.5335], ["O", 0.5187, 0.1235, 0.8872], ["Ti", 0.9919, 0.4939, 0.6035], ["O", 0.7887, 0.2723, 0.6694], ["Al", 0.2831, 0.493, 0.5809], ["O", 0.6997, 0.06, 0.8075], ["O", 0.4176, 0.1809, 0.5424], ["O", 0.9668, 0.1557, 0.654], ["O", 0.1217, 0.7121, 0.5262], ["O", 0.4802, 0.1401, 0.6706], ["Ti", 0.894, 0.6505, 0.6772], ["O", 0.5314, 0.4814, 0.5492], ["O", 0.7757, 0.7436, 0.9284], ["Al", 0.3729, 0.1494, 0.9022], ["Al", 0.2709, 0.6849, 0.9442], ["O", 0.8825, 0.5683, 0.83], ["O", 0.141, 0.6559, 0.844], ["O", 0.1358, 0.5178, 0.5736], ["O", 0.5276, 0.6112, 0.4901], ["O", 0.1607, 0.6584, 0.9806], ["O", 0.4605, 0.4758, 0.879], ["O", 0.5388, 0.9546, 0.9422], ["O", 0.4121, 0.9262, 0.8677], ["Al", 0.2761, 0.9671, 0.8478], ["O", 0.9439, 0.026, 0.8072], ["O", 0.9856, 0.0622, 0.5023], ["O", 0.5958, 0.7385, 0.7321], ["O", 0.5521, 0.8776, 0.8035], ["O", 0.8787, 0.5994, 0.7278], ["O", 0.7367, 0.2304, 0.9189], ["O", 0.6719, 0.4736, 0.7077], ["Al", 0.5759, 0.0287, 0.6751], ["Ti", 0.6523, 0.5715, 0.5307], ["Ti", 0.2159, 0.9672, 0.6068], ["O", 0.7456, 0.4773, 0.5078], ["O", 0.375, 0.8726, 0.7326], ["O", 0.3858, 0.7829, 0.9617], ["O", 0.9662, 0.7741, 0.7893], ["O", 0.6721, 0.9706, 0.8736], ["Al", 0.9936, 0.0499, 0.7566], ["Al", 0.3669, 0.3951, 0.775], ["O", 0.543, 0.6553, 0.642], ["O", 0.2453, 0.2524, 0.6672], ["Al", 0.7051, 0.0081, 0.5881], ["O", 0.729, 0.7252, 0.511], ["O", 0.2313, 0.7794, 0.9063], ["Ti", 0.8737, 0.8641, 0.9236], ["O", 0.2795, 0.9875, 0.7941], ["O", 0.701, 0.0423, 0.646], ["O", 0.1614, 0.9655, 0.5552], ["O", 0.6723, 0.3949, 0.86], ["Al", 0.342, 0.1306, 0.7927], ["O", 0.1473, 0.5875, 0.4619], ["O", 0.8956, 0.3753, 0.7264], ["O", 0.5934, 0.656, 0.9742], ["O", 0.9094, 0.419, 0.5705], ["Ti", 0.5282, 0.8698, 0.7466], ["O", 0.4513, 0.9729, 0.5026], ["Al", 0.6361, 0.3976, 0.7572], ["Al", 0.2286, 0.2647, 0.8525], ["Al", 0.5417, 0.1134, 0.5249], ["O", 0.3556, 0.7772, 0.5186], ["O", 0.9175, 0.3569, 0.8087], ["Al", 0.656, 0.356, 0.9127], ["O", 0.7453, 0.6942, 0.6632], ["O", 0.5982, 0.2597, 0.5235], ["O", 0.361, 0.3515, 0.9798], ["O", 0.2455, 0.9513, 0.6762], ["O", 0.3745, 0.6148, 0.5912], ["O", 0.3173, 0.2912, 0.8974], ["Al", 0.2503, 0.9724, 0.7371], ["Ti", 0.6003, 0.7459, 0.842], ["O", 0.512, 0.6504, 0.8167], ["O", 0.526, 0.3307, 0.9366], ["O", 0.5656, 0.0114, 0.567], ["O", 0.0799, 0.1847, 0.8533], ["Al", 0.8772, 0.125, 0.5412], ["O", 0.2986, 0.1181, 0.8537], ["O", 0.3998, 0.3343, 0.7274], ["Ti", 0.6641, 0.7274, 0.6099], ["O", 0.1269, 0.8283, 0.6188], ["O", 0.408, 0.3732, 0.483], ["Al", 0.0438, 0.7963, 0.7467], ["O", 0.2698, 0.5097, 0.7846], ["O", 0.61, 0.1404, 0.9805], ["O", 0.1329, 0.9321, 0.8585], ["Ti", 0.6368, 0.0662, 0.9311], ["Al", 0.9019, 0.7163, 0.8323], ["O", 0.0968, 0.9414, 0.7448], ["Al", 0.1012, 0.091, 0.5338], ["Al", 0.3692, 0.8663, 0.6751], ["Al", 0.067, 0.2091, 0.6168], ["O", 0.056, 0.1817, 0.7419], ["O", 0.0775, 0.3569, 0.629], ["O", 0.8844, 0.3965, 0.453], ["O", 0.4564, 0.5664, 0.7007], ["O", 0.8787, 0.5034, 0.6524], ["O", 0.1653, 0.4562, 0.7082], ["O", 0.1394, 0.3925, 0.8489], ["O", 0.7049, 0.4911, 0.9351], ["O", 0.4924, 0.1107, 0.7986], ["Ti", 0.8117, 0.8573, 0.528], ["O", 0.3061, 0.7299, 0.6643], ["O", 0.9919, 0.2003, 0.9476], ["Al", 0.8106, 0.1507, 0.6415], ["O", 0.5431, 0.7558, 0.8962], ["O", 0.9645, 0.7744, 0.879], ["O", 0.8385, 0.2446, 0.5119], ["Al", 0.2888, 0.2158, 0.5628], ["O", 0.5116, 0.4305, 0.789], ["Al", 0.8753, 0.2791, 0.9301], ["Al", 0.4455, 0.8605, 0.9177], ["Al", 0.1931, 0.3899, 0.6635], ["Ti", 0.1316, 0.7407, 0.6699], ["Ti", 0.6589, 0.6478, 0.9243], ["Ti", 0.548, 0.0188, 0.8439], ["Ti", 0.3885, 0.6023, 0.6499], ["Al", 0.0259, 0.0398, 0.8536], ["O", 0.8687, 0.3571, 0.9783], ["O", 0.6481, 0.2553, 0.7501], ["O", 0.3165, 0.0503, 0.9359], ["O", 0.6131, 0.0902, 0.4755], ["O", 0.9464, 0.8635, 0.5539], ["O", 0.0088, 0.1615, 0.5693], ["Al", 0.8103, 0.4353, 0.8413], ["O", 0.5334, 0.7588, 0.5641], ["Ti", 0.0474, 0.7625, 0.5714]]}, "definitions": "The barrier for holes is the channel's valence edge less the insulator's, and that for electrons is the insulator's conduction edge less the channel's. By our own rule, the glass's valence edge passes over one filled level for every 20 anions, which in oxides usually puts it 0.2 to 0.7 eV under the highest, and with nitrogen can put it further. Its conduction edge passes over up to as many empty levels that are spread over fewer than ten atoms.", "run_times": ["r²SCAN and HSE06 on the channel's crystal in our DFT code (8 atoms): 279 s on 16 vCPUs (AMD EPYC).", "melt, quench and vibrations of the glass with PET-MAD, 6 runs (116 atoms): 2,642 to 3,675 s each on 4 vCPUs (AMD EPYC).", "r²SCAN relaxation of the glass in our DFT code, 6 runs (116 atoms): 158 to 396 s each on 16 vCPUs (AMD EPYC, Intel Xeon).", "levels of the glass in our DFT code, once with HSE06 and twice with dielectric-dependent PBE0, 6 runs (116 atoms): 231 to 496 s each on 16 vCPUs (AMD EPYC, Intel Xeon).", "melt and quench of the insulator on the channel with PET-MAD, 10 runs (262 atoms): 639 to 1,589 s each on 16 vCPUs (AMD EPYC, Intel Xeon).", "r²SCAN relaxation of the stack in our DFT code, 10 runs (262 atoms): 329 to 545 s each on 16 vCPUs (AMD EPYC)."]}